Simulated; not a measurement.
{"formula": "MgWO4", "space_group": "P2/c", "property": "the optical frequencies, with the atoms that move in each", "method": {"name": "lattice dynamics at Γ, starting from the crystal as relaxed in LDA", "program": "our DFT code", "run_in": "LDA", "as_run": ["Our DFT code calculated the vibrations at Γ by perturbation theory in LDA, for the relaxed crystal."], "in_general": "The harmonic frequencies at the zone centre of the primitive cell are calculated in the ground state's own method and magnetic order, for a metal or an insulator. They leave out the longitudinal shift, anharmonicity and the rest of the zone, so they can't show that a crystal is stable. Against 15 or more crystals' measurements, r²SCAN's and HSE06's highest frequency was typically 2 or 3% off, more if soft. Our DFT code gives the force constants, or VASP the forces on displaced atoms, from which our own scripts take them. The scripts impose the crystal's symmetry and the acoustic sum rule, and find the modes."}, "notes": ["Our DFT code calculated the vibrations at Γ by perturbation theory in LDA, for the relaxed crystal."], "structure": {"cell": {"a": 4.634, "b": 5.617, "c": 4.876, "beta": 90.38}, "sites": [["Mg", "2e", 0, 0.1698, 0.25], ["W", "2f", 0.5, 0.6822, 0.25], ["O", "4g", 0.241, 0.121, 0.5989], ["O", "4g", 0.283, 0.3932, 0.066]], "relaxed_in": "LDA", "starting_structure": "a measured one from the Crystallography Open Database"}, "values": {"lowest_optical_vibration_at_Γ_in_cm⁻¹": 103, "highest_vibration_at_Γ_without_the_longitudinal_shift_in_cm⁻¹": 919}, "notes_on_the_results": {"notes": ["Optical vibrations at Γ in cm⁻¹, each with the element that has the largest share of its kinetic energy: 103 (90% W), 151 (79% W), 184 (53% O), 194 (73% O), 216 (50% O), 242 (74% O), 267 (75% Mg), 269 (86% O), 276 (75% Mg), 286 (84% O), 300 (67% Mg), 309 (97% O), 312 (72% Mg), 331 (90% O), 342 (90% O), 360 (88% O), 365 (69% Mg), 371 (64% Mg), 404 (63% O), 412 (94% O), 444 (95% O), 477 (92% O), 513 (96% O), 520 (97% O), 558 (98% O), 575 (89% O), 682 (96% O), 690 (95% O), 721 (97% O), 791 (90% O), 821 (92% O), 873 (99% O), 919 (96% O). In a polar crystal these are the transverse frequencies.", "Each element's frequency in cm⁻¹, if one of its atoms moved in every primitive cell, all in step, with the other atoms held, as a root mean square over sites and directions: Mg 315, W 257 and O 530. The root mean square of all the frequencies at Γ, with the three acoustic ones as zero, is 463 cm⁻¹."]}, "run_times": {"this_calculation": ["Our DFT code, LDA DFPT Γ-point phonons with their ground state (12 atoms, 72 k-points): 29 s on 16 vCPUs (Intel Xeon)."]}}